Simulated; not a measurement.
{"formula": "ZrRhAs", "space_group": "F-43m", "property": "infrared spectrum", "method": {"name": "r²SCAN, from the harmonic vibrations at Γ and the Born charges", "program": "dft", "known_error": "In our tests of r²SCAN on 200 measured infrared and Raman lines of 41 crystals, half of the frequencies were within 1.6% and nine in ten within 7%, soft ones worst, but no intensity was compared with a measurement."}, "notes": ["By symmetry, the optical modes are 2T2, seen in both Raman and infrared spectra.", "Only a few kinds of bond are examined in naming a mode's motion, so it may also stretch others.", "The lines are at their harmonic, transverse frequencies. Stability away from Γ wasn't calculated. Intensities are areas, averaged over directions and for a mole of the formula as it's written. A relative one has the largest as 100. Only the main shares of the kinetic energy are given.", "The remaining notes are on the crystal's structure and ground state.", "The gap in r²SCAN is typically 20 to 30% too narrow, by our tests."], "caution": "The crystal's structure or ground state is in some doubt; see the notes after the results.", "values": {"infrared_active_lines": 2, "strongest_line_cm-1": 222, "its_intensity_km_per_mol": 865, "total_intensity_km_per_mol": 953, "highest_polar_longitudinal_frequency_cm-1": 259, "lines": [{"frequency_cm-1": 192, "symmetry": "T2", "relative_intensity": 10, "raman_active": true, "kinetic_energy": "As 72%, Rh 19%", "motion": "stretches Rh–As"}, {"frequency_cm-1": 222, "symmetry": "T2", "relative_intensity": 100, "raman_active": true, "kinetic_energy": "Zr 57%, Rh 43%"}]}, "structure": {"cell": {"a": 6.072}, "sites": [["Zr", "4a", 0, 0, 0], ["Rh", "4c", 0.25, 0.25, 0.25], ["As", "4b", 0.5, 0.5, 0.5]], "relaxed_in": "r²SCAN", "starting_structure": "a calculated one, made by putting other elements into a structure from the Materials Project or the Crystallography Open Database and relaxing it with the learned potential PET-OMat"}, "ground_state": {"method": "r²SCAN", "program": "dft", "energy_above_hull_meV_per_atom": 9, "magnetic_order": "none"}, "notes_on_the_results": {"notes": ["The Born charges, as means over directions and each element's atoms, are 3.42 for Zr, −4.37 for Rh and 0.96 for As. A flat surface's strongest phonon polariton, at which the permittivity is −1, lies at 257 cm⁻¹.", "The remaining notes are on the crystal's structure and ground state.", "The crystal lies 9 meV per atom above another structure of this formula, one built by analogy with a form of ZrRhP, in space group Pnma."]}, "run_times": {"this_property": ["r²SCAN DFPT Γ-point phonons, permittivity and Born charges with their ground state (3 atoms, 7×7×7 k-mesh, further k-points of its own for the field's response): 23 s on 4 vCPUs (Intel Xeon)."]}}